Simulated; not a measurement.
{"material": "A free film of polar orthorhombic (Pca2₁) Hf0.5Zr0.5O2 with (111) faces, 5 layers of cations thick, at its crystal's own lattice, with 1 × (H2O taken up) on each face of the cell, with 1 × (H⁺ taken off on the polarisation's positive face and H⁺ added on its negative one) in the cell", "series": ["A free film of polar orthorhombic (Pca2₁) Hf0.5Zr0.5O2 with (111) faces, 5 layers of cations thick, at its crystal's own lattice, with n × (H2O taken up) on each face of the cell, with 1 × (H⁺ taken off on the polarisation's positive face and H⁺ added on its negative one) in the cell. What changes is the number n.", "A free film of polar orthorhombic (Pca2₁) Hf0.5Zr0.5O2 with (111) faces, 5 layers of cations thick, at its crystal's own lattice, with 1 × (H2O taken up) on each face of the cell. What changes is what cancels the polarisation's bound charge.", "A free film of a compound in the phase polar orthorhombic (Pca2₁) with (111) faces, 5 layers of cations thick, at its crystal's own lattice, with 1 × (H2O taken up) on each face of the cell, with 1 × (H⁺ taken off on the polarisation's positive face and H⁺ added on its negative one) in the cell. What changes is the compound."], "method": "Plane-wave PAW DFT in VASP 6.6.1, with static nuclei and a 600 eV cutoff, on a neutral periodic film of Zr10Hf10O42H4 with 14 Å of vacuum and a dipole correction. It was cut from the crystal's r²SCAN+rVV10 structure (indexed on a cell of 5.248, 5.039 and 5.061 Å at 90.0°, 90.2° and 90.0°), with a face of 7.142 × 7.275 Å at 60.9°. Hf and Zr fill alternate planes, which cross the film. Energies are on a 1×2 k-mesh that is shifted off Γ. Levels are on a 2×2 one with Γ, which can miss a band's edge, and so are HSE06's energies, as differences from r²SCAN+rVV10's. One-shot HSE06 is HSE06's energy and levels on r²SCAN+rVV10's orbitals, without self-consistency. There is no vibrational energy, substrate or electrode. The learned potential PET-MAD, with an electrostatic term of ours, relaxed 906 arrangements of a face on 1 cut of the crystal, with the inside held, and then 48 whole films. With its steps, r²SCAN+rVV10 relaxed 3 structures, and this is the lowest that keeps the phase. The others ended +0.03 and +0.09 eV from it. No larger cell was searched, and no other phase unless the film fell into it. Every atom was free, with no symmetry. The other functionals' values are single points on that structure and on its crystal's. By our own marks, a film keeps its phase if at most a twentieth of its middle layers' bonds break, as few are new, and as vectors they lie within 0.35 Å of the crystal's on average. A bond that moves by over 1.2 Å counts as broken.", "known_errors": ["We have no measured energy for this sort of ending.", "The crystals' ionisation energies in HSE06, one-shot or self-consistent, against 9 from photoemission on oxides and GaN: 7% off on average (our mark is 10%), and 3 are too large in size; the changes between them are 71% off (mark 50%), and 24 of 27 go the right way. This missed our marks.", "A search with twice the effort, from another seed, found a lower form, by over 0.02 J/m², in 3 of 34 films with an ending or moved ions that keep their phase. The largest gain was 0.09 J/m², or 8% of their mean surface energy.", "The records give the forms so found, but a film with no such start may have missed as much.", "With hydrogen on the faces, the levels depend on which of several nearly tied arrangements is lowest. In 33 of our first 94 watered films with several forms, those within 0.1 eV of each other differed by over 0.5 eV in the vacuum's step, and by up to 1.9 eV, or 30% of an ionisation energy.", "In PBEsol, Quantum ESPRESSO's energies for each area differ from VASP's by 1.1% on average, in 82 of our bare films.", "On average over the 306 of our bare Hf0.5Zr0.5O2 films that had both, one-shot HSE06 differs from self-consistent HSE06 by 0.2% in the energy for each area, +0.05 eV (+0.6%) in the ionisation energy and +0.13 eV (+2.4%) in the gap."], "thickness_at_the_crystal's_density_nm": 1.47, "r²SCAN+rVV10_phase": "Of the 53 bonds that its middle has as cut, it has broken 0, and it has made 0 new. As vectors they lie 0.03 Å from the crystal's. The coordination there is 6.8. So it keeps its phase.", "energies": {"about": "The film's energy over that of its crystal and the gases, for the area of its two faces, so it's their mean. The cell takes up 2 H2O, as free molecules at 0 K.", "surface_energy_J_per_m2": {"r²SCAN+rVV10": 0.963, "r²SCAN": 0.777, "PBEsol": 0.729, "LDA": 0.821, "one-shot HSE06": 0.741, "spread_as_percent_of_the_main_value": 24}, "the_compound's_usual_phase": "monoclinic (P2₁/c)", "the_film's_energy_over_that_phase's_crystal_and_the_gases_meV_per_cation": {"r²SCAN+rVV10": 311.4, "r²SCAN": 274.7, "PBEsol": 261.6, "LDA": 275.8, "one-shot HSE06": 276.0}, "its_own_crystal's_part_of_that_meV_per_cation": {"r²SCAN+rVV10": 38.7, "r²SCAN": 54.6, "PBEsol": 55.2, "LDA": 43.3, "one-shot HSE06": 66.1}, "coverage": "2.20 × (H2O taken up) per nm²", "energy_of_the_change_from_the_bare_film_eV": {"for": "the whole cell", "r²SCAN+rVV10": -3.965, "r²SCAN": -3.608, "PBEsol": -3.522, "LDA": -4.36, "one-shot HSE06": -3.142, "methods_agree_on_the_sign": "yes"}}, "r²SCAN+rVV10_stress": {"about": "The film's stress beyond its crystal's, as the mean of its two faces. It's positive where a face would shrink, and x is along the cell's first axis.", "surface_stress_N_per_m": {"xx": 4.42, "yy": 2.57, "xy": 0.15}}, "r²SCAN+rVV10_polarisation": {"the_crystal's_bound_charge_by_formal_charges": "0.87 e on each face of the cell (31 μC/cm²), positive on the bottom", "opposite_charge_of_the_moved_ions_e": 1, "cations'_mean_shift_against_the_anions_along_x_y_and_the_normal_A": {"in_the_crystal": [0.204, -0.127, -0.16], "in_the_film's_middle": [0.204, -0.133, -0.177]}, "about_that_shift": "The film's is the crystal's, plus the mean change in each middle cation's offset from the centre of the 8 anions that are its nearest in the unstrained crystal. ", "that_shift_in_the_middle_along_the_crystal's_as_percent_of_it": 104}, "levels_eV": {"the_top's_vacuum_over_the_bottom's": {"r²SCAN+rVV10": -0.68, "r²SCAN": -0.67, "PBEsol": -0.66, "LDA": -0.68}, "about_the_edges": "Against the vacuum beside each face. The film's own edges are its last filled and first empty levels, wherever in the film they lie. The crystal's edges are those of the bulk, placed by the mean potential at the middle layers' cations, so they leave out surface states and confinement.", "the_film's_own_edges": {"r²SCAN+rVV10": {"top": {"ionisation_energy": 5.9, "electron_affinity": 1.78}, "bottom": {"ionisation_energy": 6.58, "electron_affinity": 2.46}, "gap": 4.11}, "one-shot HSE06": {"top": {"ionisation_energy": 6.66, "electron_affinity": 1.31}, "bottom": {"ionisation_energy": 7.35, "electron_affinity": 1.99}, "gap": 5.35}}, "the_crystal's_edges": {"r²SCAN+rVV10": {"top": {"ionisation_energy": 6.29, "electron_affinity": 1.74}, "bottom": {"ionisation_energy": 6.97, "electron_affinity": 2.42}, "gap": 4.55}, "one-shot HSE06": {"top": {"ionisation_energy": 7.04, "electron_affinity": 1.26}, "bottom": {"ionisation_energy": 7.72, "electron_affinity": 1.94}, "gap": 5.78}}, "change_in_the_crystal's_ionisation_energy_from_the_bare_film_as_the_faces'_mean": {"r²SCAN+rVV10": -0.68, "one-shot HSE06": -0.68, "methods_agree_on_the_sign": "yes"}}, "r²SCAN+rVV10_structure": {"about": "Coordinations are Hoppe's effective ones, with their weighted bond lengths. An anion's charge is Bader's, with its hydrogens'. A face's anions are those down to 1.2 Å under its outer layer of cations.", "space_group_within_0.05_A": "P1", "its_cut_leaves_two_like_faces": false, "the_crystal": {"coordination": 6.8, "bond_A": 2.139, "bader_charge_e": 2.67, "anions": ["4 O on 3 cations at 2.11 Å, -1.33 e", "4 O on 4 cations at 2.18 Å, -1.35 e"]}, "layers_of_cations_from_the_top": {"coordination": [6.3, 6.8, 6.8, 6.7, 6.0], "bond_A": [2.129, 2.138, 2.139, 2.139, 2.14], "bader_charge_e": [2.67, 2.68, 2.68, 2.67, 2.65]}, "spacings_between_them_A": [2.943, 2.946, 2.94, 2.959], "their_changes_from_the_crystal's_percent": [-0.2, -0.1, -0.3, 0.4], "each_face's_anions_and_any_foreign_ones_inside": {"top": ["4 O on 3 cations at 2.14 Å, -1.33 e", "2 O on 4 cations at 2.18 Å, -1.35 e", "1 OH on 1 cation at 2.07 Å, -0.68 e", "2 OH on 2 cations at 2.15 Å, -0.70 e"], "bottom": ["1 O on 2 cations at 2.02 Å, -1.28 e", "4 O on 3 cations at 2.18 Å, -1.33 e", "2 O on 4 cations at 2.19 Å, -1.35 e", "1 OH on 2 cations at 2.26 Å, -0.69 e"]}, "cell_A": [[7.142, 0.0, 0.0], [3.541, 6.355, 0.0], [0.0, 0.0, 30.3]], "fractional_positions": {"H": "0.8020 0.5646 0.7686; 0.2906 0.2915 0.7571; 0.7964 0.8384 0.7378; 0.3883 0.8407 0.2314", "O": "0.8887 0.6076 0.7520; 0.2732 0.2618 0.7271; 0.7460 0.9728 0.7197; 0.3169 0.8636 0.7099; 0.7977 0.3237 0.7060; 0.1455 0.6512 0.6899; 0.6751 0.6884 0.6677; 0.1378 0.1829 0.6577; 0.5167 0.2655 0.6542; 0.9331 0.9570 0.6287; 0.4060 0.6500 0.6187; 0.9908 0.5441 0.6152; 0.4771 0.9923 0.6104; 0.8040 0.3392 0.5936; 0.3361 0.3613 0.5701; 0.7983 0.8614 0.5600; 0.1773 0.9530 0.5569; 0.5890 0.6384 0.5313; 0.0559 0.3447 0.5223; 0.6525 0.2262 0.5187; 0.1390 0.6761 0.5136; 0.4625 0.0239 0.4973; 0.9962 0.0442 0.4731; 0.4570 0.5403 0.4626; 0.8304 0.6407 0.4588; 0.2456 0.3195 0.4340; 0.7108 0.0330 0.4259; 0.3169 0.9081 0.4223; 0.7999 0.3601 0.4159; 0.1181 0.7079 0.4034; 0.6567 0.7272 0.3738; 0.1146 0.2239 0.3647; 0.4914 0.3240 0.3608; 0.8915 0.0060 0.3393; 0.3438 0.7376 0.3339; 0.9833 0.5885 0.3237; 0.4515 0.0471 0.3190; 0.7632 0.4079 0.2979; 0.3186 0.3985 0.2732; 0.7773 0.8989 0.2680; 0.0819 0.0539 0.2664; 0.4463 0.7228 0.2514", "Hf": "0.9885 0.4771 0.6899; 0.9992 0.0003 0.6897; 0.6729 0.6728 0.5931; 0.6538 0.1636 0.5903; 0.3294 0.3544 0.4962; 0.3169 0.8436 0.4930; 0.9901 0.0356 0.3994; 0.9752 0.5294 0.3951; 0.6465 0.7306 0.3018; 0.6374 0.2024 0.2982", "Zr": "0.4781 0.5426 0.6821; 0.4722 0.0175 0.6814; 0.1452 0.2165 0.5874; 0.1352 0.7028 0.5837; 0.8059 0.8985 0.4900; 0.7956 0.3873 0.4865; 0.4630 0.5816 0.3932; 0.4556 0.0709 0.3898; 0.1261 0.2714 0.2979; 0.1268 0.7702 0.2888"}}, "run_times": ["a crystal's r²SCAN+rVV10 relaxation in VASP, with steps from PET-MAD, 2 runs (12 atoms): 255 to 281 s each on 16 vCPUs (AMD EPYC, Intel Xeon).", "a search of the faces with the learned potential PET-MAD, 5 runs (60 to 66 atoms): 336 to 760 s each on 16 vCPUs (AMD EPYC, Intel Xeon).", "a film's r²SCAN+rVV10 relaxation in VASP, with steps from PET-MAD, 6 runs (60 to 66 atoms): 641 to 1,659 s each on 16 vCPUs (AMD EPYC, Intel Xeon).", "relaxations with the learned potential PET-MAD, 2 runs (60 to 66 atoms): 39 to 122 s each on 8 vCPUs (Intel Xeon).", "a film's single points in VASP, in r²SCAN+rVV10, r²SCAN, PBEsol and the LDA, with Bader's charges by critic2, 2 runs (60 to 66 atoms): 1,099 to 1,193 s each on 16 vCPUs (AMD EPYC, Intel Xeon).", "a film's one-shot HSE06 single point in VASP, after one in r²SCAN+rVV10, 2 runs (60 to 66 atoms): 1,183 to 1,654 s each on 16 vCPUs (Intel Xeon).", "a crystal's single points in VASP, in r²SCAN+rVV10, r²SCAN, PBEsol and the LDA, with Bader's charges by critic2 (12 atoms): 248 s on 8 vCPUs (AMD EPYC).", "a crystal's one-shot HSE06 single point in VASP, after one in r²SCAN+rVV10, 3 runs (12 atoms): 174 to 248 s each on 8 vCPUs (AMD EPYC).", "a crystal's single points in VASP, in r²SCAN+rVV10, r²SCAN, PBEsol and the LDA, with Bader's charges by critic2, 2 runs (12 atoms): 169 to 322 s each on 16 vCPUs (AMD EPYC).", "a molecule's r²SCAN+rVV10 relaxation in VASP, and its single points in the other functionals (3 atoms): 457 s on 16 vCPUs (AMD EPYC)."]}